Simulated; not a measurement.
{"material": "AlN with B on 4.17% of the cation sites and Y on 4.17% of the cation sites, stress-free", "series": ["AlN with 2 X on cation sites and 2 Y on cation sites, in a cell of 48 formula units, stress-free: the element X changes", "AlN with 2 B on cation sites and 2 X on cation sites, in a cell of 48 formula units, stress-free: the element X changes", "AlN with n B on cation sites and n Y on cation sites, in a cell of 48 formula units, stress-free: the number n changes"], "method": "Plane-wave PAW DFT in our DFT code, with static nuclei, in a neutral periodic cell of 48 formula units, Al44B2Y2N48. Structures were searched with the learned potential PET-MAD, which also proposed the steps, and relaxed on r²SCAN+rVV10's forces at the k-point (¼, ¼, ¼). Values in r²SCAN, PBEsol and LDA are each relaxed again in that functional, on its own lattice, and HSE06's are single points on the r²SCAN+rVV10 structures. Energies, gaps and charges are taken on four k-points that include Γ, after a search for lower electronic states, which also tries spin in the main method, and in the others if the gap is narrow. A gap is between the last filled and the first empty level there, a defect's included. The smooth cutoff is centred at 570 eV, or 510 eV in HSE06. The cell's size and c/a are free, and it keeps its hexagonal or cubic shape. The cations are in one fixed quasi-random arrangement. Coordinations are Hoppe's effective ones, with their weighted bond lengths. The layered structure is the wurtzite's own cell, relaxed with each column's mean buckling held at zero, so it needn't be a minimum. Rock salt and zinc blende have a quasi-random arrangement of their own. Two cells' levels are lined up by the mean electrostatic potential at their N atoms. There is no vibrational, surface or interface energy.", "known_errors": ["The checks against measurements give mean differences, for r²SCAN+rVV10 unless another method is named. Our marks were set beforehand. A value's is in brackets, and changes between compositions or stresses have to be within 50% of their size, with 80% going the right way.", "The lattice constant a, against AlScN and GaScN films: 0.8% off on 13 values (mark 1%); the changes are 31% off; 9 of 9 go the right way. This met our marks.", "The ratio c/a, against AlScN, AlBN, GaScN and ZnMgO films: 0.9% off on 20 values (mark 1.5%); the changes are 33% off; 12 of 12 go the right way. This met our marks.", "The HSE06 gap, against AlScN, AlBN, AlYN and ZnMgO films: 12% off on 13 values (mark 10%); the changes are 39% off; 7 of 8 go the right way. This missed our marks.", "The dopant's share past which rock salt is lower than wurtzite, against where it first appears in films: 33% off on 4 values (mark 25%). This missed our marks. It's 49% against 35 to 40% in AlScN, 37% against 58% in ZnMgO, and 19% against 30% in AlCrN.", "Other dopants weren't checked, nor the effects of vacancies or strain.", "VASP's r²SCAN+rVV10 differs by 1% on 7 energies (of 339 meV per formula unit on average).", "In undoped crystals, on 33 energies (of 350 meV per formula unit on average), the differences from the RPA are 3% for r²SCAN+rVV10, 5% for r²SCAN, 9% for PBEsol, 6% for LDA and 4% for HSE06.", "A doped cell's stress-free phases are searched twice, the second time harder. So a lower form may remain.", "Another quasi-random arrangement of the dopants changed 36 energies between phases by 5% on average, and 27 meV per formula unit at most."], "energy_over_the_wurtzite_phase_meV_per_formula_unit": {"layered hexagonal (held flat)": {"r²SCAN+rVV10": 261.8, "r²SCAN": 270.1, "PBEsol": 225.7, "LDA": 226.1, "HSE06": 259.4, "methods_agree_on_the_sign": "yes"}, "rock salt": {"r²SCAN+rVV10": 352.9, "r²SCAN": 389.5, "PBEsol": 263.9, "LDA": 256.3, "HSE06": 344.3, "methods_agree_on_the_sign": "yes"}, "zinc blende": {"r²SCAN+rVV10": 55.0, "r²SCAN": 55.3, "PBEsol": 51.6, "LDA": 52.2, "HSE06": 59.7, "methods_agree_on_the_sign": "yes"}}, "lowest_of_these": {"r²SCAN+rVV10": "wurtzite", "r²SCAN": "wurtzite", "PBEsol": "wurtzite", "LDA": "wurtzite", "HSE06": "wurtzite"}, "changes": {"from": "AlN, stress-free", "the layered hexagonal (held flat) phase's energy over the wurtzite phase's, in meV per formula unit": {"r²SCAN+rVV10": 44.4, "r²SCAN": 42.7, "PBEsol": 41.0, "LDA": 44.9, "HSE06": 43.5, "methods_agree_on_the_sign": "yes"}, "the rock salt phase's energy over the wurtzite phase's, in meV per formula unit": {"r²SCAN+rVV10": 52.0, "r²SCAN": 47.3, "PBEsol": 55.2, "LDA": 62.3, "HSE06": 53.9, "methods_agree_on_the_sign": "yes"}, "the zinc blende phase's energy over the wurtzite phase's, in meV per formula unit": {"r²SCAN+rVV10": 7.1, "r²SCAN": 7.0, "PBEsol": 7.1, "LDA": 7.1, "HSE06": 7.4, "methods_agree_on_the_sign": "yes"}, "the wurtzite phase's gap, in eV": {"r²SCAN+rVV10": -0.28, "r²SCAN": -0.28, "PBEsol": -0.22, "LDA": -0.28, "HSE06": -0.22, "methods_agree_on_the_sign": "yes"}, "the wurtzite phase's last filled and first empty levels, in eV": {"HSE06": [0.05, -0.17]}}, "phases": {"wurtzite": {"search": "PET-MAD relaxed 51 starts, of which 51 kept this phase, and r²SCAN+rVV10 refined 2.", "r²SCAN+rVV10": {"a_A": 3.111, "c_A": 4.975, "c_over_a": 1.599, "mean_u": 0.3817, "least_and_most_buckling_of_a_column_A": [0.39, 0.76], "volume_per_cation_site_A3": 20.85, "by_element": {"Al": {"coordination": 4.0, "bond_A": 1.891, "bader_charge_e": 2.5}, "B": {"coordination": 3.9, "bond_A": 1.668, "bader_charge_e": 2.18}, "Y": {"coordination": 4.0, "bond_A": 2.17, "bader_charge_e": 1.96}, "N": {"coordination": 3.8, "bond_A": 1.878, "bader_charge_e": -2.46}}}, "r²SCAN": {"a_A": 3.115, "c_A": 4.982}, "PBEsol": {"a_A": 3.119, "c_A": 4.982}, "LDA": {"a_A": 3.094, "c_A": 4.944}, "gap_eV": {"r²SCAN+rVV10": 4.61, "r²SCAN": 4.62, "PBEsol": 3.89, "LDA": 4.14, "HSE06": 5.41}}, "layered hexagonal (held flat)": {"r²SCAN+rVV10": {"a_A": 3.281, "c_A": 4.249, "c_over_a": 1.295, "mean_u": 0.5, "least_and_most_buckling_of_a_column_A": [0.0, 0.0], "volume_per_cation_site_A3": 19.81, "by_element": {"Al": {"coordination": 4.4, "bond_A": 1.939, "bader_charge_e": 2.52}, "B": {"coordination": 3.0, "bond_A": 1.594, "bader_charge_e": 2.21}, "Y": {"coordination": 4.8, "bond_A": 2.172, "bader_charge_e": 1.95}, "N": {"coordination": 4.0, "bond_A": 1.907, "bader_charge_e": -2.48}}}, "r²SCAN": {"a_A": 3.284, "c_A": 4.26}, "PBEsol": {"a_A": 3.293, "c_A": 4.245}, "LDA": {"a_A": 3.269, "c_A": 4.201}, "gap_eV": {"r²SCAN+rVV10": 3.33, "r²SCAN": 3.35, "PBEsol": 2.71, "LDA": 2.91, "HSE06": 4.04}, "last_filled_and_first_empty_levels'_shifts_from_the_wurtzite_phase_eV": {"HSE06": [1.34, -0.02]}}, "rock salt": {"search": "PET-MAD relaxed 67 starts, of which 66 kept this phase, and r²SCAN+rVV10 refined 3.", "r²SCAN+rVV10": {"a_A": 4.092, "volume_per_cation_site_A3": 17.13, "by_element": {"Al": {"coordination": 5.7, "bond_A": 2.025, "bader_charge_e": 2.54}, "Y": {"coordination": 6.0, "bond_A": 2.217, "bader_charge_e": 1.98}, "B": {"coordination": 3.0, "bond_A": 1.491, "bader_charge_e": 2.26}, "N": {"coordination": 5.2, "bond_A": 1.971, "bader_charge_e": -2.5}}}, "r²SCAN": {"a_A": 4.097}, "PBEsol": {"a_A": 4.1}, "LDA": {"a_A": 4.066}, "gap_eV": {"r²SCAN+rVV10": 3.87, "r²SCAN": 3.91, "PBEsol": 3.2, "LDA": 3.19, "HSE06": 4.62}, "last_filled_and_first_empty_levels'_shifts_from_the_wurtzite_phase_eV": {"HSE06": [0.89, 0.1]}}, "zinc blende": {"search": "PET-MAD relaxed 51 starts, of which 51 kept this phase, and r²SCAN+rVV10 refined 2.", "r²SCAN+rVV10": {"a_A": 4.373, "volume_per_cation_site_A3": 20.9, "by_element": {"Al": {"coordination": 4.0, "bond_A": 1.893, "bader_charge_e": 2.49}, "Y": {"coordination": 4.0, "bond_A": 2.17, "bader_charge_e": 1.95}, "B": {"coordination": 3.9, "bond_A": 1.675, "bader_charge_e": 2.15}, "N": {"coordination": 3.8, "bond_A": 1.88, "bader_charge_e": -2.45}}}, "r²SCAN": {"a_A": 4.378}, "PBEsol": {"a_A": 4.382}, "LDA": {"a_A": 4.347}, "gap_eV": {"r²SCAN+rVV10": 3.48, "r²SCAN": 3.52, "PBEsol": 2.83, "LDA": 2.86, "HSE06": 4.18}, "last_filled_and_first_empty_levels'_shifts_from_the_wurtzite_phase_eV": {"HSE06": [0.15, -1.08]}}}, "r²SCAN+rVV10_structure_of_the_wurtzite_phase": {"cell_A": [[9.333, 0.0, 0.0], [0.0, 10.777, 0.0], [0.0, 0.0, 9.95]], "fractional_positions": {"Al": "0.0016 0.9996 0.9995; 0.1675 0.2469 0.0003; 0.0022 0.1653 0.2507; 0.1638 0.4144 0.2445; 0.0022 0.0003 0.5009; 0.1632 0.2413 0.4998; 0.9996 0.1658 0.7500; 0.1688 0.4135 0.7586; 0.9993 0.5005 0.0004; 0.1656 0.7526 0.0003; 0.0044 0.6694 0.2500; 0.1703 0.9203 0.2539; 0.9979 0.4987 0.4983; 0.1706 0.7602 0.4992; 0.0027 0.6661 0.7497; 0.1701 0.9180 0.7435; 0.3323 0.0013 0.9985; 0.4988 0.2469 0.9941; 0.3317 0.1631 0.2539; 0.5024 0.4047 0.2428; 0.5036 0.2439 0.5033; 0.3339 0.1707 0.7439; 0.3362 0.4985 0.9940; 0.4966 0.7568 0.9956; 0.3295 0.6737 0.2433; 0.4918 0.9248 0.2538; 0.4949 0.7623 0.5071; 0.3361 0.6652 0.7595; 0.4978 0.9224 0.7450; 0.6661 0.0005 0.9999; 0.8349 0.2490 0.0003; 0.6664 0.1652 0.2490; 0.8340 0.4098 0.2488; 0.6644 0.0017 0.5004; 0.8334 0.2496 0.4990; 0.6656 0.1724 0.7508; 0.8318 0.4143 0.7496; 0.6670 0.4923 0.9876; 0.8378 0.7522 0.9950; 0.8374 0.9199 0.2495; 0.6656 0.4936 0.5112; 0.8340 0.7496 0.5082; 0.6616 0.6639 0.7505; 0.8320 0.9186 0.7507", "B": "0.3340 0.0047 0.5048; 0.4968 0.4149 0.7631", "Y": "0.3376 0.4995 0.5018; 0.6644 0.6613 0.2455", "N": "0.0039 0.0014 0.1915; 0.1682 0.2477 0.1906; 0.9966 0.1634 0.4406; 0.1487 0.4027 0.4320; 0.9999 0.9990 0.6905; 0.1649 0.2506 0.6901; 0.0006 0.1656 0.9403; 0.1654 0.4146 0.9476; 0.9971 0.5017 0.1910; 0.1646 0.7546 0.1903; 0.0027 0.6695 0.4426; 0.1831 0.9310 0.4484; 0.0026 0.4992 0.6902; 0.1711 0.7475 0.6898; 0.0028 0.6658 0.9388; 0.1682 0.9175 0.9353; 0.3297 0.0034 0.1871; 0.4959 0.2411 0.1856; 0.3344 0.1502 0.4495; 0.5211 0.4012 0.4287; 0.3340 0.0046 0.6700; 0.4992 0.2680 0.6970; 0.3320 0.1652 0.9342; 0.5006 0.4114 0.9244; 0.3368 0.5000 0.1930; 0.4815 0.7667 0.1816; 0.3351 0.6894 0.4308; 0.4833 0.9317 0.4489; 0.3509 0.4905 0.7238; 0.4963 0.7531 0.6972; 0.3319 0.6679 0.9464; 0.4986 0.9221 0.9348; 0.6658 0.9983 0.1925; 0.8362 0.2448 0.1912; 0.6690 0.1647 0.4405; 0.8312 0.4184 0.4420; 0.6661 0.0043 0.6903; 0.8340 0.2496 0.6893; 0.6682 0.1669 0.9407; 0.8381 0.4142 0.9371; 0.6671 0.4720 0.1730; 0.8530 0.7604 0.1824; 0.6616 0.6662 0.4692; 0.8327 0.9145 0.4422; 0.6477 0.4892 0.7040; 0.8331 0.7489 0.6979; 0.6655 0.6663 0.9466; 0.8332 0.9191 0.9399"}}, "run_times": ["one phase's search with PET-MAD, and its r²SCAN+rVV10 relaxations in our DFT code, 6 runs (96 atoms): 95 to 313 s each on 8 vCPUs (AMD EPYC, AMD EPYC 9755).", "one route's r²SCAN+rVV10 relaxations and elastic bands in our DFT code, with starts and steps from PET-MAD (96 atoms): 571 s on 8 vCPUs (Intel Xeon 6975P-C).", "r²SCAN+rVV10 single points in our DFT code, with a search for lower electronic states and Bader charges (96 atoms): 601 s on 8 vCPUs (AMD EPYC 9755).", "the phases, bands and saddle relaxed again in r²SCAN, in our DFT code, with steps from PET-MAD (96 atoms): 324 s on 8 vCPUs (AMD EPYC 9755).", "r²SCAN single points in our DFT code, with a search for lower electronic states (96 atoms): 309 s on 8 vCPUs (AMD EPYC 9755).", "the phases, bands and saddle relaxed again in PBEsol, in our DFT code, with steps from PET-MAD (96 atoms): 288 s on 8 vCPUs (AMD EPYC 9755).", "PBEsol single points in our DFT code, with a search for lower electronic states (96 atoms): 51 s on 8 vCPUs (AMD EPYC 9755).", "the phases, bands and saddle relaxed again in LDA, in our DFT code, with steps from PET-MAD (96 atoms): 392 s on 8 vCPUs (AMD EPYC 9755).", "LDA single points in our DFT code, with a search for lower electronic states (96 atoms): 49 s on 8 vCPUs (AMD EPYC 9755).", "HSE06 single points in our DFT code, with a search for lower electronic states (96 atoms): 31 s on one H100."]}